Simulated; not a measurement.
{"reaction": "Ga(NMe2)3 → GaH(NMe2)2 + MeN=CH2", "what": "β-Hydride elimination from NMe2 in tris(dimethylamido)gallium, in the gas", "ligands": {"NMe2": "dimethylamido"}, "about": "Each species is calculated as one uncharged molecule in vacuum, in its lowest form found, whatever its form in a real solid, liquid or vapour. Molecules are chosen to fill series, and some have never been made.", "series": ["β-Hydride elimination from NMe2 in M(NMe2)3, in the gas", "β-Hydride elimination from X in GaX3, in the gas", "β-Hydride elimination from NMe2 in Ga(NMe2)Z2, in the gas"], "method": {"program": "The DFT code, in Gaussian basis sets, with all electrons and scalar relativity (X2C).", "structures": "Shapes, conformers and spins were searched with the learned potential OrbMol-v2. The lowest few of each spin were then relaxed in PBE0-D3(BJ), which also gave the harmonic vibrations. That used x2c-TZVPPall on C and H, and the energies' basis on other atoms.", "energies": "Single points on those structures, each with a search for lower electronic states, in x2c-TZVPPall (quadruple zeta from K on) with added diffuse functions, and with no counterpoise correction. Open shells are unrestricted, and so is a singlet where that lowers it. Each species has the spin that is lowest in ωB97M-V, which is the main method. ωB97M(2) is a double hybrid.", "CCSD(T)": "On restricted Hartree–Fock orbitals, in x2c-TZVPPall, plus MP2's change on going to x2c-QZVPPall with added diffuse functions. Hf to Hg instead have cc-pwCVTZ-PP and cc-pwCVQZ-PP, with core potentials. The valence is correlated, with any shells just under it, and the rest is frozen. It isn't extrapolated to a complete basis.", "thermal_terms": "An ideal gas at 1 bar, of rigid rotors with PBE0-D3(BJ)'s unscaled harmonic vibrations. The entropy of modes under about 100 cm⁻¹ is damped by Grimme's formula. Only one conformer counts, so entropies and free energies of floppy molecules are rough. All the methods share these terms, and the spin–orbit shift.", "charges_and_bond_orders": "Intrinsic charges and spin populations come from the DFT code's own form of intrinsic atomic orbitals, and bond orders are Wiberg–Mayer indices in similar orbitals.", "spin_orbit_coupling": "Only degenerate radicals' first-order lowering is counted, from their PBE0 orbitals, or for a free atom from the DFT code's built-in PBE atom."}, "check_against_measurements": "This kind of step is unchecked, as the check had no such case. On 16 measured enthalpies of reductive elimination (of H2, CH4, SiH4 or a halogen, mostly from groups 13 and 14), ωB97M-V is off by a mean of 11 kJ/mol (3.7%), and passes the marks that were set beforehand.", "check_of_the_search": "Of 139 random reactions that were searched again, with 2.5 times the effort and other random starts, 0 of 263 species and 2 of 32 saddles came out over 4 kJ/mol lower. The largest fall in a barrier was 41 kJ/mol (13%). The reaction enthalpies moved by a mean of 0.1 kJ/mol (0.04%). That leaves out 1 whose repeat hadn't ended.", "products_less_reactants": {"enthalpy_at_298_K_kJ_per_mol": {"ωB97M-V": 110.4, "PBE0-D3(BJ)": 119.2, "r²SCAN-D4": 112.1, "ωB97M(2)": 111.8, "CCSD(T)": 110.8}, "agreement": "The 5 values agree on its sign. They span 9 kJ/mol, or 8% of ωB97M-V's.", "its_parts_kJ_per_mol": {"ωB97M-V electronic energy": 127.6, "spin–orbit shift": 0.0, "PBE0-D3(BJ) zero-point energy": -17.2, "heating to 298 K": 0.1}, "PBE0-D3(BJ)_entropy_at_298_K_J_per_mol_K": 179, "ωB97M-V_Gibbs_energy_at_1_bar_kJ_per_mol": {"298 K": 57, "500 K": 19, "700 K": -20}, "D3(BJ)_dispersion's_part_of_PBE0's_value_kJ_per_mol": 15.0}, "barrier": {"path": "One step, in the reactant's spin, in which a hydrogen moves from the ligand's β carbon to the centre, through a four-membered ring. No other mechanism was searched, and one may be faster.", "search": "It's the lowest found in 32 tries with the learned potential OrbMol-v2, refined in PBE0-D3(BJ). Only the potential's own saddle, which lies close by, was followed downhill to both sides.", "check_against_measurements": "This reaction counts as unchecked, as the check had too few cases like it. A check on 9 measured activation energies (of β-hydride elimination from alkyls of B, Al and Ga, and of the decay of SiH4, Si2H6 and GeH4) missed its marks, as only 5 gave a saddle in PBE0. With ωB97M-V added for such saddles, 9 of the same cases give one, and ωB97M-V is off by a mean of 10 kJ/mol (6.3%), and most on Si2H6, whose saddle lies under its products. Its changes between like molecules are 83% off, and too few are clear for a verdict.", "from_the_separate_reactants_to_the_saddle_without_tunnelling": {"enthalpy_at_298_K_kJ_per_mol": {"ωB97M-V": 189.6, "PBE0-D3(BJ)": 184.3, "r²SCAN-D4": 171.7, "ωB97M(2)": 192.1, "CCSD(T)": 190.1}, "agreement": "The 5 values agree on its sign. They span 20 kJ/mol, or 11% of ωB97M-V's.", "its_parts_kJ_per_mol": {"ωB97M-V electronic energy": 207.0, "spin–orbit shift": 0.0, "PBE0-D3(BJ) zero-point energy": -16.0, "heating to 298 K": -1.4}, "PBE0-D3(BJ)_entropy_at_298_K_J_per_mol_K": 4, "ωB97M-V_Gibbs_energy_at_1_bar_kJ_per_mol": {"298 K": 188, "500 K": 188, "700 K": 187}, "D3(BJ)_dispersion's_part_of_PBE0's_value_kJ_per_mol": -2.5}, "saddle_in_PBE0-D3(BJ)": {"imaginary_wavenumber_cm⁻¹": 687, "breaking": [{"bond": "C–H", "length_Å": 1.686, "order": 0.3}, {"bond": "Ga–N", "length_Å": 2.065, "order": 0.45}], "forming": [{"bond": "Ga–H", "length_Å": 1.725, "order": 0.47}], "moving_hydrogen's_intrinsic_charge_e": -0.14, "centre's_intrinsic_charge_e": 0.86, "atoms_Å": "Ga 0.000 0.000 0.000; C 1.444 -2.557 -0.339; N 0.320 -1.829 -0.902; C 0.609 -1.062 -1.946; H 2.241 -1.895 0.024; H 1.100 -3.156 0.502; H 1.878 -3.233 -1.082; H 0.879 0.508 -1.394; H -0.217 -0.695 -2.550; H 1.570 -1.124 -2.464; C 2.472 0.644 1.310; N 1.091 0.273 1.444; C 0.818 -0.460 2.654; H 3.159 -0.220 1.286; H 2.785 1.271 2.157; H 2.631 1.216 0.394; H 1.082 0.141 3.536; H -0.245 -0.700 2.728; H 1.384 -1.403 2.727; C -2.702 -0.355 -0.837; N -1.801 0.307 0.066; C -2.275 1.599 0.492; H -2.308 -1.334 -1.118; H -2.894 0.221 -1.759; H -3.677 -0.518 -0.358; H -1.567 2.059 1.185; H -3.235 1.503 1.018; H -2.434 2.300 -0.344"}}, "rates": {"method": "Transition-state theory for this one path, with no tunnelling or recrossing. It's capped where the step or its reverse would outrun the collisions of hard spheres 5 Å across. It's the forward rate alone, in the high-pressure limit, so a small molecule at a reactor's pressure can be far slower, and a surface far faster. The rates aren't checked against measurements, and an error of 10 kJ/mol changes one 8-fold at 300 °C. The methods share their entropies, whose error can be tenfold too, and isn't in the spread.", "200 °C": {"log10_of_the_rate_per_s": {"ωB97M-V": -7.7, "PBE0-D3(BJ)": -7.2, "r²SCAN-D4": -5.8, "ωB97M(2)": -8.0, "CCSD(T)": -7.8}, "spread_across_methods_in_powers_of_ten": 2.3, "in_ωB97M-V": {"set_by": "the saddle", "ΔH_kJ_per_mol": 189, "log10_of_the_prefactor_of_exp(−ΔH/RT)_per_s": 13.2}}, "300 °C": {"log10_of_the_rate_per_s": {"ωB97M-V": -4.0, "PBE0-D3(BJ)": -3.5, "r²SCAN-D4": -2.4, "ωB97M(2)": -4.2, "CCSD(T)": -4.1}, "spread_across_methods_in_powers_of_ten": 1.9, "in_ωB97M-V": {"set_by": "the saddle", "ΔH_kJ_per_mol": 189, "log10_of_the_prefactor_of_exp(−ΔH/RT)_per_s": 13.3}}, "400 °C": {"log10_of_the_rate_per_s": {"ωB97M-V": -1.4, "PBE0-D3(BJ)": -1.0, "r²SCAN-D4": 0.0, "ωB97M(2)": -1.6, "CCSD(T)": -1.4}, "spread_across_methods_in_powers_of_ten": 1.6, "in_ωB97M-V": {"set_by": "the saddle", "ΔH_kJ_per_mol": 189, "log10_of_the_prefactor_of_exp(−ΔH/RT)_per_s": 13.3}}}, "species": [{"species": "Ga(NMe2)3", "name": "tris(dimethylamido)gallium", "formula": "C6H18GaN3", "spin": "singlet", "starts_relaxed": {"by the learned potential": 32, "by DFT, until clearly higher": 1}, "in_PBE0-D3(BJ)": {"bonds_to_the_centre": [{"ligand": "NMe2", "count": 3, "distances_Å": {"Ga–N": 1.815}, "bond_order": 0.93, "relaxed_force_constant_N_per_m": 361, "ligand's_intrinsic_charge_e": -0.31}], "angles_degrees": {"N–Ga–N": [120]}, "centre's_charge_e": {"intrinsic": 0.94, "Bader": 1.67}, "dipole_moment_D": 0.0, "highest_filled_level_eV": -5.77, "orbital_gap_eV": 5.49, "zero_point_energy_kJ_per_mol": 645.0, "entropy_at_298_K_J_per_mol_K": 504, "strongest_harmonic_infrared_bands_[cm⁻¹,km/mol]": [[1016, 371], [1251, 190], [2963, 776], [2990, 340], [3110, 118]], "atoms_Å": "Ga 0.000 0.000 0.000; C 1.768 -1.932 -1.169; N 0.736 -0.951 -1.360; C 0.346 -0.796 -2.735; H 2.694 -1.666 -1.701; H 2.012 -2.042 -0.111; H 1.458 -2.921 -1.539; H -0.414 -0.021 -2.841; H -0.063 -1.728 -3.155; H 1.201 -0.508 -3.366; C 2.383 0.299 1.571; N 0.947 0.287 1.522; C 0.334 0.527 2.800; H 2.780 -0.487 2.232; H 2.766 1.259 1.948; H 2.809 0.145 0.578; H 0.599 1.516 3.206; H -0.753 0.478 2.727; H 0.648 -0.219 3.545; C -2.679 0.084 -1.023; N -1.683 0.661 -0.162; C -2.152 1.814 0.557; H -2.295 -0.805 -1.524; H -3.012 0.790 -1.799; H -3.574 -0.217 -0.459; H -1.359 2.240 1.172; H -2.998 1.572 1.218; H -2.497 2.603 -0.128"}}, {"species": "GaH(NMe2)2", "name": "bis(dimethylamido)hydridogallium", "formula": "C4H13GaN2", "spin": "singlet", "starts_relaxed": {"by the learned potential": 32, "by DFT, until clearly higher": 1}, "in_PBE0-D3(BJ)": {"bonds_to_the_centre": [{"ligand": "H", "count": 1, "distances_Å": {"Ga–H": 1.542}, "bond_order": 0.93, "relaxed_force_constant_N_per_m": 236, "ligand's_intrinsic_charge_e": -0.15}, {"ligand": "NMe2", "count": 2, "distances_Å": {"Ga–N": 1.815}, "bond_order": 0.98, "relaxed_force_constant_N_per_m": 363, "ligand's_intrinsic_charge_e": -0.3}], "angles_degrees": {"H–Ga–N": [119], "N–Ga–N": [122]}, "centre's_charge_e": {"intrinsic": 0.75, "Bader": 1.47}, "dipole_moment_D": 0.51, "highest_filled_level_eV": -5.77, "orbital_gap_eV": 5.46, "zero_point_energy_kJ_per_mol": 448.6, "entropy_at_298_K_J_per_mol_K": 423, "strongest_harmonic_infrared_bands_[cm⁻¹,km/mol]": [[1015, 198], [1245, 143], [2021, 124], [2969, 491], [2999, 216]], "atoms_Å": "Ga 0.000 0.000 0.000; H -0.989 -0.763 0.904; C 0.945 2.698 -0.569; N 0.273 1.770 0.299; C -0.207 2.388 1.507; H 0.307 3.569 -0.779; H 1.877 3.083 -0.130; H 1.189 2.240 -1.527; H -0.748 1.669 2.124; H 0.614 2.796 2.115; H -0.890 3.222 1.287; C 1.974 -0.447 -2.098; N 0.850 -0.901 -1.327; C 0.413 -2.219 -1.709; H 2.365 0.494 -1.712; H 2.794 -1.178 -2.063; H 1.722 -0.299 -3.159; H 1.224 -2.954 -1.616; H -0.413 -2.553 -1.077; H 0.066 -2.251 -2.752"}}, {"species": "MeN=CH2", "name": "N-methylmethanimine", "formula": "C2H5N", "smiles": "C=NC", "spin": "singlet"}], "run_times": ["search over shapes, conformers and spins, with the learned potential OrbMol-v2, 3 runs (8 to 28 atoms): 23 to 234 s each on 4 vCPUs (AMD EPYC).", "PBE0-D3(BJ) relaxations and vibrations, in the DFT code (28 atoms): 176 s on 16 vCPUs (AMD EPYC).", "single points in four functionals, with PBE0's charges and bond orders, in the DFT code, 2 runs (28 atoms): 113 to 123 s each on 16 vCPUs (AMD EPYC).", "PBE0-D3(BJ) relaxations and vibrations, in the DFT code (20 atoms): 164 s on 8 vCPUs (AMD EPYC).", "single points in four functionals, with PBE0's charges and bond orders, in the DFT code (20 atoms): 138 s on 8 vCPUs (AMD EPYC).", "PBE0-D3(BJ) relaxations and vibrations, in the DFT code (8 atoms): 34 s on 4 vCPUs (AMD EPYC).", "single points in four functionals, with PBE0's charges and bond orders, in the DFT code (8 atoms): 23 s on 4 vCPUs (AMD EPYC).", "CCSD(T) in a triple-zeta basis, and MP2 in a quadruple-zeta one, in the DFT code, 2 runs (28 atoms): 33 to 38 s each on one H200.", "CCSD(T) in a triple-zeta basis, and MP2 in a quadruple-zeta one, in the DFT code (20 atoms): 366 s on 16 vCPUs (AMD EPYC).", "CCSD(T) in a triple-zeta basis, and MP2 in a quadruple-zeta one, in the DFT code (8 atoms): 6 s on 8 vCPUs (AMD EPYC).", "search for the saddle point, with the learned potential OrbMol-v2 (28 atoms): 669 s on 4 vCPUs (AMD EPYC).", "PBE0-D3(BJ) saddle search and vibrations, in the DFT code (28 atoms): 154 s on 16 vCPUs (AMD EPYC)."]}